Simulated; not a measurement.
{"formula": "CaYZnIn", "space_group": "F-43m", "property": "relaxed structure and formation energy", "method": {"name": "r²SCAN", "program": "dft", "known_error": "On alloys and other crystals with few anions or none in our tests, it missed measured formation enthalpies by 0.05 eV per atom and volumes by 1.5% on average. Its competing phases and elements may have used any of our builds. Put on one zero, their energies agreed within 0.13 meV per atom in nine of ten, but about one magnetic run in fifty ended in another state."}, "notes": ["A learned potential took the relaxation's first steps, and DFT finished it. No distortion of lower symmetry was looked for, except any that an order of spins or orbitals brings, so the crystal may be unstable against one.", "The hull is built from a list of measured and predicted phases of these elements, in the same method. Most of those were relaxed by a learned potential and then loosely by DFT, which in a few left the potential's cell as it was.", "In our tests the cohesive energies of 22 transition metals missed by 0.4 eV per atom on average, and a compound carries its elements' errors in proportion.", "The states at the Fermi level are averaged over about 0.1 eV.", "Our list of phases has no other structure of this formula, so none was compared."], "values": {"formation_energy_eV_per_atom": -0.459, "energy_above_hull_meV_per_atom": 50, "cohesive_energy_eV_per_atom": 2.98, "band_gap_eV": 0.0, "states_at_fermi_level_per_eV_per_atom": 0.4, "unenhanced_sommerfeld_coefficient_mJ_per_K2_per_mol_of_atoms": 0.95, "density_g_per_cm3": 5.04, "volume_Å3_per_atom": 25.45, "magnetic_order": "none", "dimensions_of_bonding": 3, "is_polar": false, "nearest_neighbours_Å": {"Ca–In": 3.21, "Ca–Zn": 3.21, "Y–Zn": 3.21}, "neighbours": {"Ca": "4 Zn at 3.21 Å, 4 In at 3.21 Å and 6 Y at 3.71 Å", "Y": "4 Zn at 3.21 Å, 4 In at 3.21 Å and 6 Ca at 3.71 Å", "Zn": "4 Y at 3.21 Å and 4 Ca at 3.21 Å", "In": "4 Ca at 3.21 Å and 4 Y at 3.21 Å"}, "shortest_distances_of_other_pairs_Å": {"Zn–In": 3.71}, "lowest_mixture_of_other_formulas": [{"formula": "YZn2", "space_group": "Imma", "share_of_atoms": 0.375, "formation_energy_eV_per_atom": -0.453, "structure_is_by_analogy": true}, {"formula": "CaYIn", "space_group": "P6_3/mmc", "share_of_atoms": 0.375, "formation_energy_eV_per_atom": -0.513, "structure_is_from": "OQMD"}, {"formula": "CaIn", "space_group": "I4/mmm", "share_of_atoms": 0.25, "formation_energy_eV_per_atom": -0.586, "structure_is_from": "the Materials Project"}], "energy_above_that_mixture_meV_per_atom": 50}, "structure": {"cell": {"a": 7.412}, "sites": [["Ca", "4a", 0, 0, 0], ["Y", "4b", 0.5, 0.5, 0.5], ["Zn", "4c", 0.25, 0.25, 0.25], ["In", "4d", 0.75, 0.75, 0.75]], "relaxed_in": "r²SCAN", "before_relaxation": {"source": "a calculated one from the Alexandria database", "space_group": "F-43m", "cell": {"a": 7.439}, "sites": [["Ca", "4a", 0, 0, 0], ["Y", "4b", 0.5, 0.5, 0.5], ["Zn", "4c", 0.25, 0.25, 0.25], ["In", "4d", 0.75, 0.75, 0.75]]}}, "notes_on_the_results": {"notes": ["The formation energy is relative to fcc Ca, hcp Y (ferromagnetic in r²SCAN, unlike the real metal; the moments lower that metal by about 40 meV per Y atom), hcp Zn and tetragonal In.", "No lower state came from starting with parallel or opposed spins."]}, "run_times": {"relaxation_and_ground_state": ["The learned potential PET-MAD, first guess at the structure, which DFT may not use (4 atoms): 8 s on 4 vCPUs (Intel Xeon).", "r²SCAN single point, 9 runs: from 4 s (4 atoms, 7×7×7 k-mesh, light settings) to 22 s (8 atoms, 256 k-points, spin-polarised, light settings) on 4 vCPUs (Intel Xeon), summing to 90 s.", "r²SCAN relaxation, 2 runs (4 atoms): 6 s (7×7×7 k-mesh, 2 steps) and 13 s (13×13×13 k-mesh, 4 steps) on 4 vCPUs (Intel Xeon).", "r²SCAN single point with band energies (4 atoms, 432 k-points, bands at 83 k-points): 12 s on 4 vCPUs (Intel Xeon).", "Together these used 8.6 vCPU-minutes."]}}